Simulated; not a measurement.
{"material": "monolayer α-In₂Se₃ (octahedral In down) on Pt(100)", "family": "contacts to monolayer semiconductors", "design": {"channel": "octa-down-In2Se3", "contact": "Pt", "face": "(100)"}, "system": "monolayer α-In₂Se₃ (octahedral In down) on Pt(100)", "channel": "α-In₂Se₃ (octahedral In down)", "contact": "Pt", "contact_structure": "fcc", "contact_face": "(100)", "method": "One unstrained sheet on a slab of the contact, relaxed in r²SCAN+rVV10 by our DFT code, with 0.1 eV of Gaussian smearing, from a structure that the learned potential PET-MAD had chosen and relaxed. The free sheet's HSE06 band edges, with spin–orbit shifts from r²SCAN in VASP, are placed by the electrostatic potential at the sheet's innermost atoms. The values are the cells' weighted mean.", "check_against_measurements": {"summary": "Against published spectra of 18 monolayers on clean conductors (such as those of Bruix et al.), hole barriers were 0.20 eV off (root mean square, and 0.64 at worst), and the change from one channel to another 0.13 eV off, while three monolayer transistors' electron barriers (Xing et al. and Liu et al.) were 0.16 to 0.63 eV under the calculated ones. The change from one contact to another is much less sure: in those spectra it was 0.23 eV off, no better than predicting no change (0.20), and in devices, mostly of thicker flakes that were calculated as one sheet, it was 0.34 eV off against 0.42, a gain that rests on one laboratory's series, with only 5 of 14 large calculated changes measured at half their size or more. One more measured contact gave no result, as its relaxation didn't settle. A later comparison, with one spectrum each of MoSSe, WSSe, PtTe₂, phosphorene, arsenene and PbI₂ (such as that of Sakano et al.), was worse: their hole barriers were 0.38 eV off (0.73 for phosphorene), and a change of channel 0.41 eV, against 0.73 for predicting none. Beyond those, only the dichalcogenides of Mo and W, PtSe₂, InSe and GaSe were compared. The other properties, the metallic compounds and most of the other contacts weren't.", "properties": {"electron barrier": {"bar": "missed, with an error of 0.23 eV in a change of contact in spectra, against 0.20 for predicting no change, though it met the bar in devices and, over all the spectra, for a change of channel", "least_change_taken_as_resolved": "0.45 eV"}, "hole barrier": {"bar": "missed, with an error of 0.23 eV in a change of contact in spectra, against 0.20 for predicting no change, though it met the bar in devices and, over all the spectra, for a change of channel", "least_change_taken_as_resolved": "0.45 eV"}}, "failed": {"a barrier's change between two contacts, against spectra": "an error in a change of 0.23 eV, against a bar of 0.40 and 0.20 for predicting no change, though it beat that against devices"}}, "limits": "This is an ideal, clean and static contact to an undoped sheet, unlike a metal that is evaporated straight onto one. The free sheet's edges are moved rigidly, which leaves out the contact's screening of the gap and the mixing of their states. Barriers read from transistors can be far lower. Only pure Fe, Co and Ni have spin, and no charge density wave is looked for, though a contact's free top layer can relax into one. The sheet can shift one thin slab's work function by up to about 0.3 eV.", "notes": ["its edges are moved with the potential at its middle, so once carriers enter a band that lies on one side, the barriers can be off by about 0.3 eV"], "caution": "Some of these results are doubtful; see the notes after them.", "definitions": "The electron barrier is the sheet's conduction edge less the Fermi level, and the hole barrier the Fermi level less its valence edge. The spacing is between the two facing planes of atoms. The work of separation parts the two without letting either relax.", "free_sheet": {"structure": "α", "lattice_A": [4.028, 4.028], "ionisation_energy_eV": 6.893, "electron_affinity_eV": 5.355}, "values": {"electron_barrier_eV": 0.239, "hole_barrier_eV": 1.299, "work_function_of_slab_underside_eV": 5.801, "vacuum_level_change_on_adding_sheet_eV": -0.751, "rigid_work_of_separation_J_per_m2": 2.906, "spacing_between_outer_planes_A": 2.039}, "cells": [{"contact_thickness": "5 planes", "contact_strains": [0.0262, -0.0125], "area_A2": 70.25, "weight": 0.5, "values": {"electron_barrier_eV": 0.242, "hole_barrier_eV": 1.296, "work_function_of_slab_underside_eV": 5.796, "vacuum_level_change_on_adding_sheet_eV": -0.744, "rigid_work_of_separation_J_per_m2": 2.877, "spacing_between_outer_planes_A": 2.042}, "largest_force_eV_per_A": 0.038, "structure_from_learned_potential": {"cell_A": [[4.028, 0.0, 0.0], [-2.014, 17.441, 0.0], [0.0, 0.0, 31.237]], "symbols": ["Se", "In", "Se", "In", "Se", "Se", "In", "Se", "In", "Se", "Se", "In", "Se", "In", "Se", "Se", "In", "Se", "In", "Se", "Se", "In", "Se", "In", "Se", "Pt", "Pt", "Pt", "Pt", "Pt", "Pt", "Pt", "Pt", "Pt", "Pt", "Pt", "Pt", "Pt", "Pt", "Pt", "Pt", "Pt", "Pt", "Pt", "Pt", "Pt", "Pt", "Pt", "Pt", "Pt", "Pt", "Pt", "Pt", "Pt", "Pt", "Pt", "Pt", "Pt", "Pt", "Pt", "Pt", "Pt", "Pt", "Pt", "Pt", "Pt", "Pt", "Pt", "Pt", "Pt"], "positions_A": [[1.589, 5.932, 23.734], [1.101, 7.826, 21.742], [1.716, 9.126, 19.519], [4.838, 8.428, 17.149], [2.624, 6.47, 17.06], [3.201, 9.018, 23.112], [3.458, 11.518, 22.592], [3.57, 12.686, 20.301], [5.591, 11.727, 18.783], [3.205, 10.683, 16.778], [1.441, 12.558, 23.974], [1.411, 15.04, 23.097], [1.36, 16.028, 20.738], [3.382, 15.443, 18.741], [1.473, 14.015, 17.291], [3.435, 16.311, 24.237], [3.626, 18.411, 22.568], [4.056, 19.469, 20.2], [6.144, 18.23, 18.667], [4.095, 17.468, 16.276], [1.621, 19.68, 23.785], [1.589, 22.054, 22.714], [1.909, 23.104, 20.345], [3.899, 21.89, 18.706], [1.959, 20.677, 17.275], [2.011, 2.021, 14.799], [0.035, -0.008, 14.817], [1.962, 5.758, 14.843], [-0.016, 3.893, 14.922], [1.966, 9.638, 14.91], [-0.044, 7.726, 14.759], [2.077, 13.586, 14.963], [0.088, 11.723, 14.799], [0.022, 15.43, 14.817], [0.0, 1.938, 12.85], [2.014, 0.0, 12.85], [0.0, 5.814, 12.85], [2.014, 3.876, 12.85], [0.0, 9.69, 12.85], [2.014, 7.752, 12.85], [0.0, 13.565, 12.85], [2.014, 11.627, 12.85], [2.014, 15.503, 12.85], [2.014, 1.938, 10.873], [0.0, 0.0, 10.873], [2.014, 5.814, 10.873], [0.0, 3.876, 10.873], [2.014, 9.69, 10.873], [0.0, 7.752, 10.873], [2.014, 13.565, 10.873], [0.0, 11.627, 10.873], [0.0, 15.503, 10.873], [0.0, 1.938, 8.908], [2.014, 0.0, 8.908], [0.0, 5.814, 8.908], [2.014, 3.876, 8.908], [0.0, 9.69, 8.908], [2.014, 7.752, 8.908], [0.0, 13.565, 8.908], [2.014, 11.627, 8.908], [2.014, 15.503, 8.908], [2.014, 1.938, 7.0], [0.0, 0.0, 7.0], [2.014, 5.814, 7.0], [0.0, 3.876, 7.0], [2.014, 9.69, 7.0], [0.0, 7.752, 7.0], [2.014, 13.565, 7.0], [0.0, 11.627, 7.0], [0.0, 15.503, 7.0]]}, "structure_after_dft": {"cell_A": [[4.028, 0.0, 0.0], [-2.014, 17.441, 0.0], [0.0, 0.0, 31.237]], "symbols": ["Se", "In", "Se", "In", "Se", "Se", "In", "Se", "In", "Se", "Se", "In", "Se", "In", "Se", "Se", "In", "Se", "In", "Se", "Se", "In", "Se", "In", "Se", "Pt", "Pt", "Pt", "Pt", "Pt", "Pt", "Pt", "Pt", "Pt", "Pt", "Pt", "Pt", "Pt", "Pt", "Pt", "Pt", "Pt", "Pt", "Pt", "Pt", "Pt", "Pt", "Pt", "Pt", "Pt", "Pt", "Pt", "Pt", "Pt", "Pt", "Pt", "Pt", "Pt", "Pt", "Pt", "Pt", "Pt", "Pt", "Pt", "Pt", "Pt", "Pt", "Pt", "Pt", "Pt"], "positions_A": [[1.678, 5.731, 23.554], [1.215, 7.722, 21.689], [1.67, 9.19, 19.513], [4.739, 8.441, 17.167], [2.575, 6.515, 17.085], [3.295, 8.946, 23.007], [3.411, 11.456, 22.371], [3.31, 12.833, 20.183], [5.29, 11.796, 18.65], [3.144, 10.754, 16.805], [1.403, 12.373, 23.835], [1.521, 14.955, 23.45], [1.502, 16.268, 21.209], [3.001, 15.524, 18.43], [1.072, 14.107, 17.02], [3.536, 16.132, 24.605], [3.637, 17.909, 22.411], [3.936, 19.455, 20.085], [5.964, 18.31, 18.626], [4.118, 17.56, 16.262], [1.672, 19.394, 23.541], [1.685, 21.782, 22.582], [1.925, 23.002, 20.261], [3.913, 21.858, 18.647], [1.956, 20.704, 17.186], [1.996, 2.052, 14.775], [0.04, -0.02, 14.785], [1.948, 5.8, 14.857], [-0.036, 3.916, 14.868], [1.969, 9.613, 14.927], [-0.043, 7.739, 14.725], [2.092, 13.521, 14.859], [0.089, 11.662, 14.78], [0.003, 15.425, 14.887], [0.0, 1.938, 12.838], [2.014, 0.0, 12.838], [0.0, 5.814, 12.838], [2.014, 3.876, 12.838], [0.0, 9.69, 12.838], [2.014, 7.752, 12.838], [0.0, 13.565, 12.838], [2.014, 11.627, 12.838], [2.014, 15.503, 12.838], [2.014, 1.938, 10.892], [0.0, 0.0, 10.892], [2.014, 5.814, 10.892], [0.0, 3.876, 10.892], [2.014, 9.69, 10.892], [0.0, 7.752, 10.892], [2.014, 13.565, 10.892], [0.0, 11.627, 10.892], [0.0, 15.503, 10.892], [0.0, 1.938, 8.967], [2.014, 0.0, 8.967], [0.0, 5.814, 8.967], [2.014, 3.876, 8.967], [0.0, 9.69, 8.967], [2.014, 7.752, 8.967], [0.0, 13.565, 8.967], [2.014, 11.627, 8.967], [2.014, 15.503, 8.967], [2.014, 1.938, 7.075], [0.0, 0.0, 7.075], [2.014, 5.814, 7.075], [0.0, 3.876, 7.075], [2.014, 9.69, 7.075], [0.0, 7.752, 7.075], [2.014, 13.565, 7.075], [0.0, 11.627, 7.075], [0.0, 15.503, 7.075]]}}, {"contact_thickness": "6 planes", "contact_strains": [0.0262, -0.0125], "area_A2": 70.25, "weight": 0.5, "values": {"electron_barrier_eV": 0.236, "hole_barrier_eV": 1.301, "work_function_of_slab_underside_eV": 5.805, "vacuum_level_change_on_adding_sheet_eV": -0.757, "rigid_work_of_separation_J_per_m2": 2.936, "spacing_between_outer_planes_A": 2.035}, "largest_force_eV_per_A": 0.024, "structure_from_learned_potential": {"cell_A": [[4.028, 0.0, 0.0], [-2.014, 17.441, 0.0], [0.0, 0.0, 33.235]], "symbols": ["Se", "In", "Se", "In", "Se", "Se", "In", "Se", "In", "Se", "Se", "In", "Se", "In", "Se", "Se", "In", "Se", "In", "Se", "Se", "In", "Se", "In", "Se", "Pt", "Pt", "Pt", "Pt", "Pt", "Pt", "Pt", "Pt", "Pt", "Pt", "Pt", "Pt", "Pt", "Pt", "Pt", "Pt", "Pt", "Pt", "Pt", "Pt", "Pt", "Pt", "Pt", "Pt", "Pt", "Pt", "Pt", "Pt", "Pt", "Pt", "Pt", "Pt", "Pt", "Pt", "Pt", "Pt", "Pt", "Pt", "Pt", "Pt", "Pt", "Pt", "Pt", "Pt", "Pt", "Pt", "Pt", "Pt", "Pt", "Pt", "Pt", "Pt", "Pt", "Pt"], "positions_A": [[1.563, 6.028, 25.689], [1.136, 7.954, 23.761], [1.713, 9.178, 21.49], [4.854, 8.446, 19.124], [2.66, 6.496, 19.022], [3.228, 9.149, 25.127], [3.411, 11.653, 24.599], [3.531, 12.72, 22.257], [5.549, 11.775, 20.717], [3.215, 10.708, 18.766], [1.396, 12.677, 25.996], [1.353, 15.143, 25.087], [1.316, 16.037, 22.696], [3.34, 15.454, 20.76], [1.443, 14.069, 19.233], [3.379, 16.419, 26.235], [3.564, 18.567, 24.644], [4.001, 19.48, 22.226], [6.101, 18.248, 20.648], [4.065, 17.472, 18.262], [1.564, 19.833, 25.839], [1.563, 22.156, 24.654], [1.879, 23.164, 22.288], [3.922, 21.916, 20.709], [1.986, 20.7, 19.265], [2.013, 2.024, 16.788], [0.016, 0.006, 16.802], [1.965, 5.753, 16.823], [-0.011, 3.891, 16.902], [1.976, 9.641, 16.896], [-0.036, 7.723, 16.739], [2.083, 13.582, 16.924], [0.094, 11.716, 16.775], [0.017, 15.438, 16.804], [0.0, 1.938, 14.834], [2.014, 0.0, 14.834], [0.0, 5.814, 14.834], [2.014, 3.876, 14.834], [0.0, 9.69, 14.834], [2.014, 7.752, 14.834], [0.0, 13.565, 14.834], [2.014, 11.627, 14.834], [2.014, 15.503, 14.834], [2.014, 1.938, 12.851], [0.0, 0.0, 12.851], [2.014, 5.814, 12.851], [0.0, 3.876, 12.851], [2.014, 9.69, 12.851], [0.0, 7.752, 12.851], [2.014, 13.565, 12.851], [0.0, 11.627, 12.851], [0.0, 15.503, 12.851], [0.0, 1.938, 10.877], [2.014, 0.0, 10.877], [0.0, 5.814, 10.877], [2.014, 3.876, 10.877], [0.0, 9.69, 10.877], [2.014, 7.752, 10.877], [0.0, 13.565, 10.877], [2.014, 11.627, 10.877], [2.014, 15.503, 10.877], [2.014, 1.938, 8.909], [0.0, 0.0, 8.909], [2.014, 5.814, 8.909], [0.0, 3.876, 8.909], [2.014, 9.69, 8.909], [0.0, 7.752, 8.909], [2.014, 13.565, 8.909], [0.0, 11.627, 8.909], [0.0, 15.503, 8.909], [0.0, 1.938, 7.0], [2.014, 0.0, 7.0], [0.0, 5.814, 7.0], [2.014, 3.876, 7.0], [0.0, 9.69, 7.0], [2.014, 7.752, 7.0], [0.0, 13.565, 7.0], [2.014, 11.627, 7.0], [2.014, 15.503, 7.0]]}, "structure_after_dft": {"cell_A": [[4.028, 0.0, 0.0], [-2.014, 17.441, 0.0], [0.0, 0.0, 33.235]], "symbols": ["Se", "In", "Se", "In", "Se", "Se", "In", "Se", "In", "Se", "Se", "In", "Se", "In", "Se", "Se", "In", "Se", "In", "Se", "Se", "In", "Se", "In", "Se", "Pt", "Pt", "Pt", "Pt", "Pt", "Pt", "Pt", "Pt", "Pt", "Pt", "Pt", "Pt", "Pt", "Pt", "Pt", "Pt", "Pt", "Pt", "Pt", "Pt", "Pt", "Pt", "Pt", "Pt", "Pt", "Pt", "Pt", "Pt", "Pt", "Pt", "Pt", "Pt", "Pt", "Pt", "Pt", "Pt", "Pt", "Pt", "Pt", "Pt", "Pt", "Pt", "Pt", "Pt", "Pt", "Pt", "Pt", "Pt", "Pt", "Pt", "Pt", "Pt", "Pt", "Pt"], "positions_A": [[1.649, 5.745, 25.539], [1.188, 7.727, 23.664], [1.641, 9.192, 21.485], [4.708, 8.437, 19.14], [2.548, 6.517, 19.071], [3.267, 8.956, 24.974], [3.382, 11.464, 24.333], [3.279, 12.851, 22.149], [5.259, 11.797, 20.622], [3.13, 10.764, 18.772], [1.374, 12.374, 25.803], [1.491, 14.957, 25.424], [1.473, 16.283, 23.19], [2.949, 15.532, 20.377], [1.032, 14.121, 18.957], [3.506, 16.132, 26.581], [3.576, 17.913, 24.395], [3.92, 19.455, 22.065], [5.944, 18.322, 20.605], [4.112, 17.569, 18.224], [1.619, 19.401, 25.527], [1.655, 21.791, 24.575], [1.898, 23.003, 22.249], [3.886, 21.864, 20.634], [1.929, 20.714, 19.171], [2.004, 2.059, 16.744], [0.039, -0.011, 16.76], [1.96, 5.797, 16.836], [-0.02, 3.918, 16.853], [1.967, 9.616, 16.902], [-0.037, 7.738, 16.69], [2.097, 13.509, 16.825], [0.087, 11.658, 16.75], [0.005, 15.423, 16.872], [0.0, 1.938, 14.81], [2.014, 0.0, 14.81], [0.0, 5.814, 14.81], [2.014, 3.876, 14.81], [0.0, 9.69, 14.81], [2.014, 7.752, 14.81], [0.0, 13.565, 14.81], [2.014, 11.627, 14.81], [2.014, 15.503, 14.81], [2.014, 1.938, 12.858], [0.0, 0.0, 12.858], [2.014, 5.814, 12.858], [0.0, 3.876, 12.858], [2.014, 9.69, 12.858], [0.0, 7.752, 12.858], [2.014, 13.565, 12.858], [0.0, 11.627, 12.858], [0.0, 15.503, 12.858], [0.0, 1.938, 10.919], [2.014, 0.0, 10.919], [0.0, 5.814, 10.919], [2.014, 3.876, 10.919], [0.0, 9.69, 10.919], [2.014, 7.752, 10.919], [0.0, 13.565, 10.919], [2.014, 11.627, 10.919], [2.014, 15.503, 10.919], [2.014, 1.938, 8.991], [0.0, 0.0, 8.991], [2.014, 5.814, 8.991], [0.0, 3.876, 8.991], [2.014, 9.69, 8.991], [0.0, 7.752, 8.991], [2.014, 13.565, 8.991], [0.0, 11.627, 8.991], [0.0, 15.503, 8.991], [0.0, 1.938, 7.094], [2.014, 0.0, 7.094], [0.0, 5.814, 7.094], [2.014, 3.876, 7.094], [0.0, 9.69, 7.094], [2.014, 7.752, 7.094], [0.0, 13.565, 7.094], [2.014, 11.627, 7.094], [2.014, 15.503, 7.094]]}}], "notes_on_the_results": {"notes": ["in the first cell, the atoms of the sheet's lowest plane lie from 1.43 to 2.36 Å over the contact's top plane, and the barriers are means over places that differ by up to 0.48 eV", "in the second cell, the atoms of the sheet's lowest plane lie from 1.42 to 2.37 Å over the contact's top plane, and the barriers are means over places that differ by up to 0.49 eV", "the sheet is polar, so its ionisation energy and affinity are those of the side that faces the contact; on the free sheet's far side the vacuum level differs from that side's by −1.36 eV, in r²SCAN", "a bond in the sheet has changed by over 10%, so the barriers only say where the free sheet's edges would lie"]}, "run_times": ["starting structure from the learned potential PET-MAD, 2 runs (70 to 79 atoms): 100 to 109 s each on 16 vCPUs (AMD EPYC).", "r²SCAN+rVV10 relaxation in our DFT code, 2 runs (70 to 79 atoms): 2,683 to 5,305 s each on 16 vCPUs (AMD EPYC).", "r²SCAN+rVV10 single point in our DFT code, 2 runs (70 to 79 atoms): 124 to 136 s each on 60 vCPUs (AMD EPYC, Intel Xeon).", "r²SCAN+rVV10 single points on the whole and its two parts in our DFT code, 2 runs (70 to 79 atoms): 286 to 391 s each on 16 vCPUs (AMD EPYC)."]}